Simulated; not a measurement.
{"formula": "SrAu3Si", "space_group": "I4mm", "property": "orbital make-up of the electronic states", "method": {"name": "r²SCAN, with Löwdin's projections of the states", "program": "our DFT code", "known_error": "In our tests on 61 crystals, our DFT code and VASP agreed within 0.05 eV on a centre and 1 point on a share nine times in ten, but another choice of orbitals often changes a share by 10 to 60% of itself, and typically moves a centre by 0.1 eV, or by 0.3 for an early metal's d and 0.7 for a metal's p."}, "notes": ["Our DFT code projects the states on free atoms' orbitals, made orthogonal by Löwdin's method, and our own script averages over energy, so counts and shares are approximate.", "A shell's centre is the mean energy of the middle 80% of its filled states, over all its element's atoms, and its marks are the means around their 10% and 90% points. Its count includes its share of the bonds, so a formally empty shell has one too.", "Energies are from the Fermi level, and states are counted down to −12 eV, or −17 for Si 3p. A shell may have gaps between its marks, so its centre is a mean and needn't be a level. Weight in a distant band can pull a mark far out, and the centre too.", "Densities of states are of both spins, and are converged to about 5%, except beside narrow peaks and in dips. Those at the Fermi level are averaged over about 0.1 eV, so beside a steep edge they take in its tail.", "The rest of the states lies in shells that aren't named, such as most elements' outer s, or in no orbital, as between the atoms. Most metals' empty p shells aren't projected on, so their neighbours' counts and shares take in part of that weight.", "The empty d shell of Sr is projected on for the shares, and not for the counts.", "The d shell of Sr is wide enough to take in part of the neighbours' states, so its weight at the Fermi level can be too high.", "These states are calculated without spin–orbit coupling, which would split Au 5d."], "caution": "The crystal's structure or ground state is in some doubt; see the notes after the results.", "structure": {"cell": {"a": 4.564, "c": 10.231}, "sites": [["Sr", "2a", 0, 0, 0], ["Au", "2a", 0, 0, 0.4119], ["Au", "4b", 0, 0.5, 0.24], ["Si", "2a", 0, 0, 0.6461]], "relaxed_in": "r²SCAN", "starting_structure": "a calculated one from the Alexandria database"}, "values": {"filled_shells": {"Au 5d": {"electrons_per_atom": 9.7, "centre_eV": -4.82, "lower_mark_eV": -6.1, "upper_mark_eV": -3.2}, "Si 3p": {"electrons_per_atom": 3.4, "centre_eV": -3.71, "lower_mark_eV": -6.8, "upper_mark_eV": -0.4}}, "states_at_the_fermi_level_per_eV_per_atom": 0.36, "mean_states_per_eV_per_atom_in_ranges_from_the_fermi_level": {"−1.5 to 0 eV": 0.34, "−0.3 to 0 eV": 0.45, "0 to 0.3 eV": 0.32, "0 to 1.5 eV": 0.33}, "shares_at_the_fermi_level_percent": {"Si 3p": 30, "Sr 4d": 21, "Au 5d": 16, "the rest": 34}, "states_at_the_fermi_level_per_eV_per_atom_of_its_element": {"Sr 4d": 0.36, "Au 5d": 0.092, "Si 3p": 0.53}}, "ground_state": {"method": "r²SCAN", "program": "our DFT code", "energy_above_hull_meV_per_atom": 19, "magnetic_order": "none"}, "notes_on_the_results": {"notes": ["Within 1.5 eV of the Fermi level the density of states, per eV and atom and averaged over about 0.1 eV, is highest (0.51) at −0.30 eV. Within 1.5 eV of the Fermi level it is lowest (0.20) at −1.25 eV.", "The remaining notes are on the crystal's structure and ground state.", "The crystal lies 19 meV per atom above another structure of this formula, one built by analogy with a form of SrAu₃Ge, in space group P4/nmm."]}, "run_times": {"this_property": ["Our DFT code, r²SCAN single point with density of states, 2 runs (5 atoms, 9×9×9 k-mesh, 16×16×16 k-mesh for the density of states): 61 to 63 s each on 4 vCPUs (AMD EPYC).", "Of these, the runs added for the analysis of the shells (methods run: r²SCAN) used 4.1 vCPU-minutes.", "Of these, the runs added for the analysis of the Fermi level (methods run: r²SCAN) used 4.2 vCPU-minutes.", "A calculation may also rest on runs that weren't added for it."]}}